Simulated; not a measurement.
{"material": "amorphous SiO₂/largely crystalline HfO₂ with an oxide layer of 75% Sn and 25% Na", "family": "dipole layers between amorphous silica and largely crystalline hafnia", "design": {"dopant": "Na", "codopant": "Sn", "share": 75}, "added_cations_1e14_per_cm2": {"Na": 1.81, "Sn": 5.44}, "method": "Learned potentials made this structure. NEP89 quenched the two films, and PET-MAD relaxed them, and then, with every mass set to 25 u, melted the middle of the stack at 5000 K, held it at 3200 K for 4.5 ps, cooled it to 1400 K in 9 ps and then to 100 K, and relaxed it. r²SCAN at 500 eV (PAW, Γ point, dipole correction) then relaxed it for up to 12 steps, towards 0.12 eV/Å. Atoms tagged 0 stayed where the potentials put them, and those tagged 2 moved as one body. The undoped stacks' and crystalline oxides' values were calculated beforehand in the DFT code, with the same PAW files. A threshold shift is the vacuum step of a blank, which is the same stack with a layer of HfO₂, less this stack's.", "check_against_measurements": "This method missed its check: for six elements, differences between mean shifts were 0.32 V off, where 0.25 was allowed and predicting no change gives 0.44. That supports a large change's direction, and not its size. The other quantities are unchecked. No measured shift was compared for Na. No measured shift was compared for Sn.", "limits": "There is no silicon channel, gate metal or fixed charge, and the layer was put at the interface by hand. The potentials have no explicit long-range electrostatics. PET-MAD's energies favour large dipoles more than r²SCAN's do, so it probably exaggerates differences between layers. The slab's free faces can set its gap. The melt's height is fixed by an assumed volume for each oxide, which the added thickness mostly repeats.", "note": "This is one small glass. Its step scatters from glass to glass by 0.6 to 1.2 V, depending on the layer, so only the mean of many is a prediction. A state's shares are as the DFT code divides it among the atoms, and another division would give other shares.", "zero_of_the_shifts": "The blank only adds HfO₂ to HfO₂, which should shift nothing, yet its vacuum step lies 0.26 ± 0.05 V from that of the stack with no layer, for an unknown cause. So the zero of these shifts is unsure by about that much, and those from the blank were mostly more negative than the measured ones.", "threshold_shift_of_all_cells_V": {"mean": -0.454, "standard_error": 0.077, "cells": 123, "mean_from_the_stack_with_no_layer": -0.196}, "r2SCAN": {"vacuum_step_hafnia_less_silica_eV": -0.844, "slab_gap_eV": 2.817, "highest_filled_state_shares": {"O": 0.96, "Si": 0.0, "Hf": 0.04, "Sn": 0.0, "Na": 0.0}, "lowest_empty_state_shares": {"O": 0.57, "Si": 0.04, "Hf": 0.04, "Sn": 0.32, "Na": 0.02}, "threshold_shift_V": -0.745, "largest_force_left_eV_per_angstrom": 0.423, "dopants": {"Na": {"effective_coordination_number": 4.94, "oxygen_bond_angstrom": 2.33, "share_of_its_oxygens_on_Si": 0.82, "share_of_its_oxygens_on_Hf": 0.36}, "Sn": {"effective_coordination_number": 4.58, "oxygen_bond_angstrom": 2.001, "share_of_its_oxygens_on_Si": 0.46, "share_of_its_oxygens_on_Hf": 0.46}}, "Si_O_Si_bridges": 39, "oxygens_on_one_Si": 18, "O_O_bonds": 0}, "structure_from_the_learned_potentials": {"cell_angstrom": [10.5, 10.5, 29.0], "elements": "O Si O O Si O O O O O O O Si Si O O Si Si O O Si O O O O O O Si Si O Si Si O Si Si Si O Si O O O Si Si O O O O O Si Si O O Si Si O O O O O O Si O O O O Si O O O O Si O O O O Hf O O Hf O O O O O O O Hf O O O O O O Hf O O O O Hf O O O Hf Hf O O Hf Hf O O O O O O O O Hf O Hf O Hf Hf O Hf O Hf O Hf O Hf Hf O Hf O O Hf O Hf Hf O O Hf O Hf Sn O Sn O Na O O O Sn O O O Sn Sn Sn O O O Na O O", "tags": "111010100010011100000100100111111011000101011111000100100001010010110010122222112211112221212122112212111122211111121222122221212111212122211211111111111111111111111", "positions_angstrom": [[2.053, 8.073, 10.228], [1.334, 1.352, 15.084], [7.538, 3.138, 10.735], [10.174, 3.996, 5.217], [5.914, 2.851, 10.988], [6.128, 1.006, 5.695], [5.694, 1.43, 10.215], [4.032, 7.667, 8.318], [0.287, 7.834, 7.533], [8.171, 8.088, 7.882], [3.004, 5.56, 10.307], [9.475, 1.37, 5.608], [5.433, 10.312, 6.589], [3.361, 4.172, 9.577], [9.944, 8.449, 9.875], [10.175, 1.989, 10.668], [9.619, 8.668, 8.283], [2.504, 10.096, 6.851], [2.319, 4.42, 5.595], [2.261, 8.677, 6.049], [0.765, 8.012, 5.988], [6.856, 6.857, 9.978], [1.303, 0.606, 6.478], [10.314, 9.224, 5.378], [6.426, 8.397, 12.139], [5.412, 8.695, 6.272], [7.575, 3.194, 5.519], [0.606, 8.063, 10.944], [2.328, 7.944, 16.059], [4.801, 3.79, 10.297], [7.001, 6.976, 11.611], [8.56, 1.804, 10.681], [10.29, 4.368, 9.795], [4.936, 7.294, 7.014], [6.926, 5.137, 13.898], [0.623, 3.32, 10.681], [6.409, 2.52, 7.821], [6.594, 1.3, 8.882], [6.242, 6.45, 7.461], [2.878, 9.993, 12.85], [8.523, 5.543, 8.441], [1.458, 9.542, 13.438], [10.264, 0.127, 6.262], [8.121, 1.058, 9.333], [2.142, 3.135, 10.099], [8.236, 2.332, 17.592], [6.282, 5.732, 12.484], [2.958, 1.262, 15.216], [9.132, 2.937, 5.925], [0.816, 5.0, 5.849], [6.099, 10.469, 8.072], [0.712, 0.414, 13.918], [6.217, 2.586, 6.196], [9.75, 4.507, 8.315], [0.695, 6.544, 11.666], [9.269, 3.171, 7.53], [0.504, 5.069, 7.447], [4.152, 6.164, 6.138], [0.719, 6.55, 5.285], [4.345, 9.277, 10.406], [3.755, 4.588, 6.368], [1.768, 8.373, 17.556], [2.544, 9.824, 8.443], [3.454, 4.271, 7.932], [0.497, 9.018, 12.234], [7.463, 6.754, 8.454], [5.86, 4.349, 14.908], [8.261, 0.927, 12.006], [3.888, 0.28, 6.448], [4.923, 3.544, 5.87], [3.288, 8.7, 9.357], [9.679, 10.195, 7.725], [4.168, 4.155, 20.125], [2.805, 2.57, 21.763], [0.079, 2.562, 21.958], [4.209, 7.811, 22.253], [2.837, 0.813, 23.714], [8.089, 0.814, 23.714], [4.316, 10.494, 16.059], [3.719, 7.312, 12.9], [0.073, 6.058, 21.962], [8.083, 4.312, 23.729], [9.707, 8.026, 16.396], [6.838, 3.958, 19.548], [5.717, 2.518, 12.574], [3.31, 0.331, 17.767], [9.456, 4.308, 22.253], [2.833, 4.31, 23.724], [0.398, 0.807, 23.773], [5.309, 10.33, 13.846], [2.796, 6.056, 21.766], [8.206, 4.197, 13.406], [8.046, 6.056, 21.768], [7.819, 5.941, 19.47], [8.056, 2.572, 21.768], [0.08, 9.556, 21.954], [0.572, 0.898, 16.476], [9.412, 8.238, 20.077], [1.547, 2.561, 23.346], [8.086, 7.809, 23.719], [10.406, 5.793, 14.485], [5.644, 7.816, 23.783], [10.329, 8.441, 18.247], [8.487, 2.45, 19.591], [0.454, 3.93, 12.169], [1.659, 5.787, 19.113], [4.209, 4.312, 22.253], [6.798, 2.564, 23.35], [5.326, 9.561, 21.961], [8.761, 9.803, 17.988], [3.83, 7.912, 20.008], [1.16, 10.28, 19.202], [6.922, 7.728, 19.53], [9.31, 4.42, 20.042], [7.581, 6.335, 14.761], [0.394, 7.81, 23.778], [1.398, 4.665, 15.426], [5.649, 0.812, 23.776], [9.461, 7.807, 22.25], [5.642, 4.312, 23.782], [1.512, 1.568, 18.044], [4.215, 0.814, 22.249], [2.834, 7.809, 23.72], [6.793, 6.062, 23.353], [5.33, 2.565, 21.96], [3.009, 9.73, 19.527], [5.322, 6.064, 21.967], [9.017, 6.247, 16.153], [2.803, 9.56, 21.765], [3.524, 5.961, 19.478], [7.754, 9.584, 19.771], [9.55, 6.394, 18.362], [1.546, 9.557, 23.345], [9.152, 0.676, 20.226], [8.055, 9.56, 21.766], [0.306, 4.542, 18.525], [0.392, 4.308, 23.779], [9.466, 0.809, 22.248], [6.796, 9.561, 23.347], [1.854, 3.48, 17.329], [4.054, 0.89, 20.123], [1.542, 6.056, 23.35], [8.084, 1.144, 14.746], [8.026, 0.679, 16.68], [4.53, 9.006, 12.359], [7.416, 5.528, 17.409], [2.61, 5.927, 12.196], [5.082, 2.804, 17.526], [3.973, 3.003, 13.931], [8.596, 6.842, 11.906], [0.92, 2.834, 14.707], [1.54, 8.576, 14.745], [6.803, 0.957, 13.309], [6.754, 1.073, 19.577], [3.813, 8.635, 15.965], [2.594, 4.726, 13.707], [5.297, 2.515, 19.523], [9.69, 5.433, 12.69], [5.75, 4.564, 16.944], [10.193, 4.654, 16.634], [4.518, 5.799, 17.809], [6.174, 0.14, 16.656], [9.684, 2.234, 13.458], [0.092, 2.545, 19.013], [2.278, 6.348, 16.007]]}, "structure_after_r2SCAN": {"cell_angstrom": [10.5, 10.5, 29.0], "elements": "O Si O O Si O O O O O O O Si Si O O Si Si O O Si O O O O O O Si Si O Si Si O Si Si Si O Si O O O Si Si O O O O O Si Si O O Si Si O O O O O O Si O O O O Si O O O O Si O O O O Hf O O Hf O O O O O O O Hf O O O O O O Hf O O O O Hf O O O Hf Hf O O Hf Hf O O O O O O O O Hf O Hf O Hf Hf O Hf O Hf O Hf O Hf Hf O Hf O O Hf O Hf Hf O O Hf O Hf Sn O Sn O Na O O O Sn O O O Sn Sn Sn O O O Na O O", "tags": "111010100010011100000100100111111011000101011111000100100001010010110010122222112211112221212122112212111122211111121222122221212111212122211211111111111111111111111", "positions_angstrom": [[2.173, 8.173, 10.273], [1.483, 1.746, 14.887], [7.582, 3.189, 10.726], [10.174, 3.996, 5.217], [5.956, 2.914, 10.996], [6.128, 1.006, 5.695], [5.717, 1.486, 10.23], [4.032, 7.667, 8.318], [0.287, 7.834, 7.533], [8.171, 8.088, 7.882], [3.049, 5.632, 10.227], [9.475, 1.37, 5.608], [5.433, 10.312, 6.589], [3.4, 4.207, 9.574], [10.018, 8.547, 9.858], [10.209, 2.072, 10.696], [9.619, 8.668, 8.283], [2.504, 10.096, 6.851], [2.319, 4.42, 5.595], [2.261, 8.677, 6.049], [0.765, 8.012, 5.988], [6.863, 6.907, 9.965], [1.303, 0.606, 6.478], [10.314, 9.224, 5.378], [6.57, 8.59, 12.04], [5.412, 8.695, 6.272], [7.575, 3.194, 5.519], [0.695, 8.23, 10.921], [2.564, 8.313, 15.891], [4.84, 3.855, 10.308], [7.125, 7.143, 11.57], [8.597, 1.852, 10.679], [10.303, 4.41, 9.788], [4.936, 7.294, 7.014], [7.225, 5.513, 13.937], [0.674, 3.394, 10.677], [6.409, 2.52, 7.821], [6.594, 1.3, 8.882], [6.242, 6.45, 7.461], [3.03, 10.251, 12.636], [8.523, 5.543, 8.441], [1.614, 9.865, 13.279], [10.264, 0.127, 6.262], [8.127, 1.079, 9.349], [2.178, 3.184, 10.077], [8.454, 3.194, 17.38], [6.448, 5.967, 12.545], [3.115, 1.71, 14.976], [9.132, 2.937, 5.925], [0.816, 5.0, 5.849], [6.099, 10.469, 8.072], [0.9, 0.771, 13.727], [6.217, 2.586, 6.196], [9.75, 4.507, 8.315], [0.821, 6.719, 11.62], [9.269, 3.171, 7.53], [0.504, 5.069, 7.447], [4.152, 6.164, 6.138], [0.719, 6.55, 5.285], [4.489, 9.36, 10.296], [3.755, 4.588, 6.368], [1.973, 8.849, 17.326], [2.544, 9.824, 8.443], [3.454, 4.271, 7.932], [0.603, 9.247, 12.161], [7.463, 6.754, 8.454], [6.295, 4.824, 15.086], [8.321, 0.994, 12.023], [3.888, 0.28, 6.448], [4.923, 3.544, 5.87], [3.369, 8.756, 9.34], [9.679, 10.195, 7.725], [4.553, 4.9, 19.999], [3.127, 3.348, 21.602], [0.402, 3.34, 21.797], [4.532, 8.589, 22.092], [3.16, 1.591, 23.553], [8.411, 1.591, 23.554], [4.39, 10.883, 15.831], [3.861, 7.518, 12.806], [0.395, 6.836, 21.801], [8.405, 5.09, 23.568], [9.898, 8.752, 16.195], [7.132, 4.657, 19.223], [5.807, 2.661, 12.603], [3.522, 0.898, 17.601], [9.778, 5.086, 22.093], [3.156, 5.088, 23.563], [0.721, 1.585, 23.612], [5.44, 10.477, 13.782], [3.119, 6.834, 21.605], [8.424, 4.49, 13.421], [8.369, 6.834, 21.607], [8.386, 6.985, 19.341], [8.378, 3.35, 21.607], [0.402, 10.334, 21.793], [0.865, 1.251, 16.336], [9.607, 8.838, 19.875], [1.869, 3.339, 23.185], [8.408, 8.587, 23.558], [10.686, 6.224, 14.311], [5.967, 8.594, 23.622], [10.613, 9.215, 17.977], [8.828, 3.23, 19.38], [0.564, 4.092, 12.124], [2.194, 6.276, 18.901], [4.532, 5.09, 22.092], [7.12, 3.342, 23.189], [5.648, 10.339, 21.8], [8.93, 10.572, 17.809], [4.16, 8.682, 19.842], [1.419, 10.849, 19.04], [7.158, 8.551, 19.363], [9.652, 5.171, 19.862], [7.959, 6.789, 14.597], [0.717, 8.588, 23.617], [1.624, 5.02, 15.282], [5.971, 1.59, 23.615], [9.783, 8.585, 22.089], [5.964, 5.09, 23.621], [1.753, 2.119, 17.82], [4.537, 1.592, 22.088], [3.156, 8.587, 23.56], [7.115, 6.839, 23.192], [5.653, 3.343, 21.8], [3.306, 10.44, 19.434], [5.645, 6.842, 21.806], [9.405, 6.902, 15.959], [3.126, 10.338, 21.604], [4.0, 6.698, 19.288], [8.01, 10.366, 19.626], [10.123, 7.164, 18.19], [1.868, 10.335, 23.185], [9.437, 1.444, 20.063], [8.378, 10.338, 21.605], [0.686, 5.214, 18.377], [0.714, 5.086, 23.619], [9.788, 1.586, 22.087], [7.118, 10.339, 23.187], [2.144, 3.969, 17.079], [4.371, 1.624, 19.964], [1.864, 6.834, 23.189], [8.209, 1.559, 14.751], [7.969, 1.455, 16.709], [4.68, 9.206, 12.26], [7.905, 6.393, 17.356], [2.756, 6.141, 12.087], [5.367, 3.454, 17.424], [4.507, 3.634, 14.225], [8.732, 6.993, 11.756], [0.916, 3.203, 14.644], [1.749, 8.94, 14.601], [6.922, 1.153, 13.37], [7.064, 1.75, 19.218], [4.047, 8.982, 15.812], [2.823, 4.935, 13.592], [5.57, 3.213, 19.382], [9.86, 5.651, 12.624], [6.374, 5.141, 17.124], [10.472, 5.26, 16.542], [5.051, 6.476, 17.695], [6.161, 0.817, 16.403], [9.75, 2.505, 13.375], [0.373, 3.21, 18.803], [2.496, 6.723, 15.869]]}, "run_times": ["melt and quench of 2 cells with the learned potential PET-MAD, 64 runs (165 atoms): 2,116 to 9,102 s each on 4 vCPUs (AMD EPYC, Intel Xeon).", "r²SCAN relaxation, 128 runs (165 atoms): 138 to 1,027 s each on 16 vCPUs (AMD EPYC, Intel Xeon).", "HSE06 single point, 4 runs (165 atoms): 750 to 912 s each on 16 vCPUs (Intel Xeon)."]}